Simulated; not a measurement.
{"formula": "BaZnIrO5", "space_group": "C2/c", "property": "Mössbauer parameters", "of": {"nucleus": "193Ir"}, "method": {"name": "r²SCAN", "program": "dft", "known_error": "These runs use the DFT code's usual PAW data, as the ground state did."}, "notes": ["The hyperfine field rests on the calculated magnetic order, leaves out its orbital and dipolar parts, which can be as large, and isn't given as a value. It has hardly been tested at this nucleus, and may be several times off.", "Spin–orbit coupling is left out, which can move the gradients at and beside Ir. In our tests it moved some heavy elements' by next to nothing, and Bi's in Bi₂Se₃ by over half.", "The gradients are those of the magnetic state, whose order, uneven filling of the orbitals or slight distortion can give a site a gradient or an asymmetry that the structure's symmetry forbids.", "The gradient at Ir depends on how its open d shell is filled, which spin–orbit coupling, left out here, can change. In our tests on four salts of Fe with nearly degenerate d orbitals, the splittings were mostly 1.6 to 3 times too large.", "Where the asymmetry is near 1, the signs and Vzz's axis say little.", "The remaining notes are on the crystal's structure and ground state.", "With spin–orbit coupling a gap in r²SCAN is usually too narrow, so it needn't be nearer the real one than the gap without.", "The magnetic orders were compared without spin–orbit coupling, which is strong on Ir, and can change which is lowest.", "r²SCAN can choose the wrong magnetic order, or give one to a crystal that really has none."], "caution": "The crystal's structure or ground state is in some doubt; see the notes after the results.", "values": {"sites": {"Ir": {"isomer_shift_mm_per_s": 0.6, "quadrupole_splitting_mm_per_s": 2.06, "Vzz_1e21_V_per_m2": 11.9, "asymmetry": 0.9, "Vzz_axis": "towards a neighbouring O", "contact_hyperfine_field_T": null}}}, "structure": {"cell": {"a": 6.811, "b": 9.579, "c": 7.312, "beta": 111.02}, "sites": [["Ba", "4e", 0, 0.3386, 0.25], ["Zn", "4e", 0, 0.691, 0.25], ["Ir", "4a", 0, 0, 0], ["O", "4e", 0, 0.0591, 0.25], ["O", "8f", 0.0928, 0.1858, 0.5896], ["O", "8f", 0.2111, 0.4361, 0.9287]], "relaxed_in": "r²SCAN", "starting_structure": "a calculated one from the Alexandria database"}, "ground_state": {"method": "r²SCAN", "program": "dft", "energy_above_hull_meV_per_atom": 61, "magnetic_order": "antiferromagnetic"}, "notes_on_the_results": {"notes": ["The parameters are for atoms at rest. Velocities are for the γ ray of 73 keV. The splitting has the sign of eQVzz, for the ground level's tabulated quadrupole moment Q of +751 mb (Stone, IAEA, INDC(NDS)-0833, 2021).", "At Ir the calculation gives a contact hyperfine field of size 82.6 T.", "By Löwdin's projections in the DFT code, Ir's d orbitals hold 6.55 electrons, and dxy + dx²−y² − (dxz + dyz)/2 − dz² is +0.07, with z along the axis of Vzz. These counts move charge from anions to cations, so they compare only between sites with like neighbours, and to about 0.03 electron. A positive imbalance makes Vzz more positive, but uneven p orbitals, which aren't counted, often outweigh it.", "The isomer shift is against Ir metal, from the density at the nucleus by a straight line that is fitted to the measured shifts of 7 sites. So few sites make the known error itself unsure, and five of them are complex ions, which we calculated in salts of our own choice.", "The remaining notes are on the crystal's structure and ground state.", "The ground state's band edges weren't searched for again with spin–orbit coupling, so its gap with that may be too wide.", "Without a U, the gap in r²SCAN of a compound with moments on an open d shell can be several times too narrow."]}, "run_times": {"this_property": ["r²SCAN single point with electric field gradients (32 atoms, 96 k-points, spin-polarised): 43 s on 16 vCPUs (Intel Xeon).", "r²SCAN single point (32 atoms, 96 k-points, spin-polarised): 55 s on 16 vCPUs (AMD EPYC).", "Together these used 26 vCPU-minutes."]}}